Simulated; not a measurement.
{"formula": "ScZrNiRu", "space_group": "F-43m", "property": "orbital make-up of the electronic states", "method": {"name": "r²SCAN, with Löwdin's projections of the states", "program": "our DFT code", "known_error": "In our tests on 61 crystals, our DFT code and VASP agreed within 0.05 eV on a centre and 1 point on a share nine times in ten, but another choice of orbitals often changes a share by 10 to 60% of itself, and typically moves a centre by 0.1 eV, or by 0.3 for an early metal's d and 0.7 for a metal's p."}, "notes": ["Our DFT code projects the states on free atoms' orbitals, made orthogonal by Löwdin's method, and our own script averages over energy, so counts and shares are approximate.", "A shell's centre is the mean energy of the middle 80% of its filled states, over all its element's atoms, and its marks are the means around their 10% and 90% points. Its count includes its share of the bonds, so a formally empty shell has one too.", "Energies are from the Fermi level, and states are counted down to −12 eV, or −17 for Sc 3d and Zr 4d. A shell may have gaps between its marks, so its centre is a mean and needn't be a level. Weight in a distant band can pull a mark far out, and the centre too.", "Densities of states are of both spins, and are converged to about 5%, except beside narrow peaks and in dips. Those at the Fermi level are averaged over about 0.1 eV, so beside a steep edge they take in its tail.", "The rest of the states lies in shells that aren't named, such as most elements' outer s, or in no orbital, as between the atoms. Most metals' empty p shells aren't projected on, so their neighbours' counts and shares take in part of that weight.", "The d shell of Sc is wide enough to take in part of the neighbours' states, so its weight in the filled states and at the Fermi level can be too high."], "caution": "The crystal's structure or ground state is in some doubt; see the notes after the results.", "values": {"filled_shells": {"Sc 3d": {"electrons_per_atom": 1.8, "centre_eV": -2.42, "lower_mark_eV": -4.0, "upper_mark_eV": -0.7}, "Zr 4d": {"electrons_per_atom": 3.0, "centre_eV": -2.67, "lower_mark_eV": -4.1, "upper_mark_eV": -0.7}, "Ni 3d": {"electrons_per_atom": 8.8, "centre_eV": -2.22, "lower_mark_eV": -3.3, "upper_mark_eV": -1.2}, "Ru 4d": {"electrons_per_atom": 7.5, "centre_eV": -2.55, "lower_mark_eV": -3.8, "upper_mark_eV": -1.4}}, "states_at_the_fermi_level_per_eV_per_atom": 0.62, "mean_states_per_eV_per_atom_in_ranges_from_the_fermi_level": {"−1.5 to 0 eV": 0.58, "−0.3 to 0 eV": 0.58, "0 to 0.3 eV": 0.65, "0 to 1.5 eV": 0.77}, "shares_at_the_fermi_level_percent": {"Zr 4d": 27, "Ni 3d": 23, "Sc 3d": 16, "Ru 4d": 14, "the rest": 20}, "states_at_the_fermi_level_per_eV_per_atom_of_its_element": {"Sc 3d": 0.4, "Zr 4d": 0.66, "Ni 3d": 0.56, "Ru 4d": 0.35}}, "structure": {"cell": {"a": 6.41}, "sites": [["Sc", "4a", 0, 0, 0], ["Zr", "4b", 0.5, 0.5, 0.5], ["Ni", "4c", 0.25, 0.25, 0.25], ["Ru", "4d", 0.75, 0.75, 0.75]], "relaxed_in": "r²SCAN", "starting_structure": "a calculated one from the Alexandria database"}, "ground_state": {"method": "r²SCAN", "program": "our DFT code", "energy_above_hull_meV_per_atom": 52, "magnetic_order": "antiferromagnetic"}, "notes_on_the_results": {"notes": ["Within 1.5 eV of the Fermi level the density of states, per eV and atom and averaged over about 0.1 eV, is highest (1.52) at the lower end of that range. Within 1.5 eV of the Fermi level it is lowest (0.39) at −0.80 eV.", "The remaining notes are on the crystal's structure and ground state.", "Only some starts reach its moments, and DFT often gives such a metal moments that the real one lacks, so this one's may not be real."]}, "run_times": {"this_property": ["Our DFT code, r²SCAN single point with density of states (8 atoms, 9×9×9 k-mesh, 17×17×17 k-mesh for the density of states, spin-polarised): 60 s on 16 vCPUs (AMD EPYC)."]}}